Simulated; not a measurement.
{"formula": "Ca(HF2)F", "space_group": "Cmce", "property": "Bader charges", "method": {"name": "r²SCAN, with Bader's analysis of the density", "program": "our DFT code", "known_error": "In our tests on over 100 crystals, our DFT code's and VASP's mean charges of an element differed by 0.01 e in the median, and by about 0.3 e at most, in perchlorates, where our DFT code's match a calculation with all the electrons."}, "notes": ["A Bader charge is not an oxidation state: in a salt it's usually smaller, and in an alloy it also counts how the atoms share the space.", "Our own script averages the atoms' charges, and gives any maximum of the density on a bond between two like atoms of a non-metal or metalloid to those atoms.", "The remaining notes are on the crystal's structure and ground state.", "The gap of a halide in r²SCAN is typically 25 to 35% too narrow, by our tests."], "caution": "The crystal's structure or ground state is in some doubt; see the notes after the results.", "values": {"mean_charges_e": {"Ca": 1.71, "H": 0.74, "F": -0.81}, "mean_basin_volumes_Å3": {"Ca": 11.2, "H": 0.8, "F": 13.6}}, "structure": {"cell": {"a": 7.407, "b": 8.372, "c": 6.835}, "sites": [["Ca", "8f", 0, 0.1808, 0.141], ["H", "8d", 0.3238, 0, 0], ["F", "8f", 0, 0.0932, 0.8276], ["F", "16g", 0.1791, 0.1238, 0.4323]], "relaxed_in": "r²SCAN", "starting_structure": "a calculated one from the Alexandria database"}, "ground_state": {"method": "r²SCAN", "program": "our DFT code", "energy_above_hull_meV_per_atom": 20, "magnetic_order": "none"}, "notes_on_the_results": {"notes": ["The remaining notes are on the crystal's structure and ground state.", "The crystal's relaxation moved far from the starting structure.", "The crystal's relaxation began in space group P2_1/c with 20 atoms in the primitive cell, and ended within 0.03 Å of the higher symmetry of space group Cmce."]}, "run_times": {"this_property": ["Our DFT code, r²SCAN single point with Bader charges (20 atoms, 200 k-points): 11 s on 16 vCPUs (Intel Xeon)."]}}